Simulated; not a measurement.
{"series": "Selective deposition: Hf(MeCp)₂Me₂ [dimethylbis(methylcyclopentadienyl)hafnium], with no inhibitor, on two surfaces. The first is bare Cu(111), and the second is each member in turn", "what_changes": "the second surface", "about": "These values are gathered from the members' own records, and the series may have further members that aren't given here. A pair of members is compared in the methods that have both. The methods disagree on it if two put it in opposite orders, each by more than any stated margin, and it's otherwise too close to tell if one is within that margin. Signs are counted likewise. A percentage is null where the mean size is within the margin. Agreement between methods doesn't show that they're right.", "quantities": [{"quantity": "the precursor's binding energy on the first clean surface less that on the second, in eV, which is negative where the first binds it more strongly", "methods_and_checks": ["Plane-wave PAW DFT, on periodic slabs. Learned potentials quenched any glass and proposed the poses and paths, and r²SCAN+rVV10 refined the lowest, so it gives the structures, bond lengths and charges. The other functionals' energies are single points on those structures, with hybrids only where the slab has a gap. A lower pose or path may exist, and only a few sorts of first reaction were searched. This method's transition states missed our check against measurements: r²SCAN+rVV10 put 18 of 19, mostly of small molecules on silicon and metals, lower against the gas than experiments do, and was off by 0.38 eV on average (76% of their mean size, or 3.7 decades in a rate at 250 °C), and rev-vdW-DF2 by 0.30 eV (59%). A second check judged r²SCAN+rVV10's mean errors by pass marks that we fixed beforehand. Its measurements are mostly of small molecules, and its desorptions mostly of weakly bound ones, near 200 K. The 55 free-energy barriers to desorption from metals were 22% off, mostly too high, which passes, but is no better than guessing one value for all (rev-vdW-DF2 was 30% off, mostly too low, and misses). Without Au and Ag r²SCAN+rVV10's error is 32%, which would miss. The 31 on bare oxides and graphite were 18% off, which passes (rev-vdW-DF2 was 29% off, and misses). The 20 prefactors of desorption were 1.5 decades off, mostly too high, which only just passes, but is no better than guessing one value for all. The 16 free-energy barriers to a first reaction on metals were 26% off, mostly too low, which misses (rev-vdW-DF2 was 26% off, mostly too low, and misses). The 14 free-energy barriers to a layer's decomposition on metals were 51% off, mostly too high, which misses, and is no better than guessing one value for all (rev-vdW-DF2 was 50% off, and misses). The worst was four times too high, in a perfect layer that left its fragments no free site, and 3 more layers gave no value. The 10 chances that a precursor reacts at a collision were 4.2 decades off, too high in 8, which misses, and is no better than guessing one value for all (rev-vdW-DF2 was 4.0 decades off, too high in 8, and misses). About half of those references are our estimates from the dose that saturates a face, whereas the calculation is for its best site. The 12 chances that H₂ or CH₄ reacts at a collision with a metal were 1.6 decades off, too high in 12, which passes (rev-vdW-DF2 was 1.0 decades off, too high in 10, and passes). The 43 full layers' densities were 27% off, which misses. On metals the outcome was right for 42 of 43 molecules that react on heating, and 18 of 27 that leave whole, which misses. Another 5 of its slowest cases hadn't ended. No rate was checked for a precursor of Mo, Ru or Hf, on a native oxide, or for any precursor on a layer. These are calculated steps on ideal slabs, and no forecast of whether or where a film grows, even where the methods agree. A rule that we built on such steps called 22 of 50 published cases of selective deposition rightly (44%), where always saying “no selectivity” gets 25."], "members": [{"member": "AlN(0001), with NH₂ on three in four of the top Al atoms and NH₃ on the rest", "r²SCAN+rVV10": -0.41, "rev-vdW-DF2": -0.19, "optB88-vdW": -0.09}, {"member": "amorphous Al₂O₃ with 7.2 OH per nm²", "note": "Its binding on Al₂O₃ has these doubts. One of the face's protons moved to, or well towards, another atom under the bound molecule. The binding includes that, and no barrier to it was searched for.", "r²SCAN+rVV10": -0.08, "rev-vdW-DF2": 0.1, "optB88-vdW": 0.18}, {"member": "amorphous HfO₂ with 6.7 OH per nm²", "note": "Its binding on HfO₂ has these doubts. The bound molecule comes within 2.6 Å of its periodic image, so its energy includes that contact.", "r²SCAN+rVV10": 0.27, "rev-vdW-DF2": 0.32, "optB88-vdW": 0.51}, {"member": "amorphous Ta₂O₅ with 4.7 OH per nm²", "r²SCAN+rVV10": 0.31, "rev-vdW-DF2": 0.37, "optB88-vdW": 0.57}, {"member": "amorphous TiO₂ with 4.1 OH per nm²", "r²SCAN+rVV10": 0.07, "rev-vdW-DF2": 0.21, "optB88-vdW": 0.41}, {"member": "hydroxylated monoclinic ZrO₂(-111), with 4.5 bridging OH per nm²", "r²SCAN+rVV10": -0.03, "rev-vdW-DF2": 0.08, "optB88-vdW": 0.18}, {"member": "methylated amorphous SiO₂ (a model of SiOCH), with 2.8 Si–CH₃ and 1.4 OH per nm²", "r²SCAN+rVV10": -0.33, "rev-vdW-DF2": -0.1, "optB88-vdW": 0.0}, {"member": "β-Si₃N₄(0001) with 6.0 OH and 6.0 NH per nm²", "r²SCAN+rVV10": -0.34, "rev-vdW-DF2": -0.19, "optB88-vdW": -0.1}]}]}